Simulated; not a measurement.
{"material": "C2/m Ni₃Sn₄(20-1) on P6₃22 Ni₃N(10-11)", "family": "joints between two conductors", "design": {"substrate": "Ni3N", "film": "Ni3Sn4", "fit": 1}, "method": "One abrupt interface between two stoichiometric slabs in vacuum, at 0 K, with the film strained to the substrate. Indices are on the axes of each space group's standard setting. Each crystal was relaxed beforehand in r²SCAN+rVV10 in VASP. The learned potential PET-MAD ranked its faces and endings, and with D3 chose the arrangement, and but for magnetic metals and some other magnets set the film's thinning and inner displacements and each slab's far face, which DFT holds as they are. r²SCAN+rVV10 in our DFT code (PAW, 480 eV, dipole correction) relaxed up to 6 Å on each side of the interface, and the same atoms of each slab alone, for up to three pairs of endings. The values are those of the pair with the highest work of separation less the cost of its two cuts, which is the potential's less what the bare slabs gain in DFT.", "check_against_measurements": {"summary": "The works were compared with published values for 30 pairs. The 6 pairs of solid elements, whose values rest on estimated surface energies, were 0.27 J/m² off (root mean square), but the 24 of a metal on a carbide, nitride or boride, mostly measured as liquid drops and then raised by 28% (the median by which the solid metals' calculated surface energies exceed their liquids' measured surface tensions), were 1.3 J/m² too high on average, and their differences hardly beat predicting none (1.15 against 1.26 J/m²). The work functions of 41 faces, nearly all of elements, were 0.31 eV off, and 0.11 eV too low on average. Works between other compounds, and the distance, are unchecked. About a fifth of the library was added after this comparison: most of its magnets, ordered alloys and semimetals, every crystal of over 24 atoms, and those with Pr, Nd or a noble gas.", "properties": {"work of separation": {"bar": "missed, with an error in a change of 1.18 J/m², against a bar of 0.45 and 1.44 for predicting no change", "least_change_taken_as_resolved": "1.45 J/m²"}, "contact potential": {"bar": "missed, with an error in a change of 0.41 eV, against a bar of 0.30 and 0.82 for predicting no change", "least_change_taken_as_resolved": "0.45 eV"}}}, "warnings": ["Nothing tests whether the two crystals would react, or whether this interface could be grown. Other faces, endings or oxygen contents can give very different values."], "substrate": {"formula": "Ni3N", "space_group": "P6_322", "lattice_lengths_A": [4.57, 4.57, 4.228], "face": "(10-11)", "cells_in_the_ending": 1, "outer_planes_before_relaxing": "Ni, Ni at 0.5 Å, Ni at 1.0 Å, NiN at 1.6 Å", "bare_work_function_eV": 4.44}, "film": {"formula": "Ni3Sn4", "space_group": "C2/m", "lattice_lengths_A": [12.135, 4.041, 5.201], "face": "(20-1)", "cells_in_the_ending": 1, "outer_planes_before_relaxing": "Sn, Ni at 0.3 Å, Ni at 0.7 Å, Ni at 1.2 Å", "note": "The lattice lengths are the unstrained crystal's, and the bare levels the strained film's.", "bare_work_function_eV": 4.41}, "fit": "3 cells of Ni₃Sn₄(20-1) on 3 of Ni₃N(10-11), with [1-32] along [1-10-1], in 79.4 Å² and 159 atoms; the film is strained by −0.4% and −4.5% in the plane and +2.1% along its normal", "values": {"work_of_separation_J_per_m2": 3.36, "shortest_distance_across_A": 2.29, "contact_potential_eV": -0.03}, "standard_errors": {}, "definitions": {"work_of_separation_J_per_m2": "The energy to part the interface into two relaxed slabs, with the film still strained.", "shortest_distance_across_A": "The shortest distance between an atom of the substrate and one of the film.", "contact_potential_eV": "The film's work function less the substrate's, on the bare faces that join."}, "search": ["the learned potential PET-MAD, with D3's dispersion, relaxed 108 placings of 9 pairs of endings, and has a work of separation of 3.46 J/m² for this one", "Ni₃N ends, before relaxing and in one cell of its face, in Ni, Ni at 0.5 Å, Ni at 1.0 Å, NiN at 1.6 Å", "Ni₃Sn₄ ends, before relaxing and in one cell of its face, in Sn, Ni at 0.3 Å, Ni at 0.7 Å, Ni at 1.2 Å"], "other_endings": ["in the same DFT with Ni₃Sn₄ ending in Sn, Sn at 1.3 Å, Ni at 1.7 Å, Ni at 2.1 Å, which ranks 0.21 J/m² behind: contact potential −0.03 eV and work of separation 3.15 J/m² (its joined cell's furthest atom, of Sn, moved 2.56 Å; less sure, for a rearranged joined cell)", "in the same DFT with Ni₃N ending in Ni, Ni at 0.5 Å, NiN at 1.1 Å, NiN at 1.6 Å, which ranks 0.36 J/m² behind: contact potential −0.04 eV and work of separation 2.88 J/m² (its joined cell's furthest atom, of Sn, moved 1.58 Å; less sure, for a rearranged joined cell)"], "bonding": "shortest distance across 2.29 Å (Ni–Ni, the film's atom first); contacts within 1.17 times their covalent radii and 0.7 Å of both atoms' shortest: Ni–Ni 26.4 per nm² at 2.29–2.73 Å, Sn–Ni 23.9 per nm² at 2.42–3.07 Å", "structure": {"cell_A": [[6.856, 5.791, 0.0], [-6.856, 5.791, 0.0], [0.0, 0.0, 38.4]], "symbols": "Ni N Ni N Ni Ni Ni Ni Ni N Ni N Ni Ni Ni Ni Ni N Ni N Ni Ni Ni Ni Ni N Ni N Ni Ni Ni Ni Ni N Ni N Ni Ni Ni Ni Ni N Ni N Ni Ni Ni Ni Ni N Ni N Ni Ni Ni Ni Ni N Ni N Ni Ni Ni Ni Ni N Ni N Ni Ni Ni Ni Ni N Ni N Ni Ni Ni Ni Ni N Ni N Ni Ni Ni Ni Ni N Ni N Ni Ni Ni Ni Sn Sn Sn Ni Ni Ni Sn Sn Sn Sn Ni Ni Ni Sn Sn Sn Sn Ni Ni Ni Sn Sn Sn Sn Ni Ni Ni Sn Sn Sn Sn Ni Ni Ni Sn Sn Sn Sn Ni Ni Ni Sn Sn Sn Sn Ni Ni Ni Sn Sn Sn Sn Ni Ni Ni Sn Sn Sn Sn Ni Ni Ni Sn", "substrate_atoms": 96, "positions_from_the_learned_potential_A": [[-1.51, 7.59, 7.29], [2.18, 9.15, 7.38], [-5.26, 5.01, 7.62], [-0.02, 6.68, 7.77], [0.74, 8.36, 8.04], [1.52, 5.94, 8.51], [-3.77, 3.51, 8.99], [-0.72, 6.81, 9.52], [0.74, 10.15, 9.95], [2.29, 6.05, 10.19], [1.51, 7.73, 10.45], [2.29, 9.4, 10.68], [-3.82, 5.29, 10.94], [-0.75, 8.6, 11.38], [-1.5, 6.17, 11.88], [1.54, 9.53, 12.37], [0.77, 7.06, 12.82], [-0.01, 8.74, 13.09], [-3.08, 4.62, 13.31], [2.32, 6.3, 13.55], [3.05, 7.99, 13.8], [-5.34, 5.53, 14.28], [0.75, 8.8, 14.77], [1.64, 6.5, 15.24], [-3.91, 3.98, 15.64], [-4.69, 5.66, 16.07], [-0.92, 7.26, 15.93], [-0.06, 8.81, 16.52], [0.59, 10.55, 16.49], [1.58, 8.45, 17.38], [-4.76, 5.75, 18.03], [-0.74, 7.95, 18.11], [0.77, 1.8, 7.29], [-2.39, 9.15, 7.38], [3.88, 5.01, 7.62], [-4.59, 6.68, 7.77], [3.02, 2.57, 8.04], [-3.05, 5.94, 8.51], [-1.49, 9.3, 8.99], [-5.29, 6.81, 9.52], [3.03, 4.36, 9.95], [-2.28, 6.05, 10.19], [-3.06, 7.73, 10.45], [-2.28, 9.4, 10.68], [5.33, 5.29, 10.94], [1.53, 2.81, 11.38], [-6.07, 6.17, 11.88], [3.82, 3.74, 12.37], [-3.83, 7.05, 12.82], [2.3, 2.95, 13.1], [-0.79, 10.41, 13.37], [-2.3, 6.28, 13.58], [-1.58, 8.0, 13.75], [3.83, 5.5, 14.33], [3.05, 3.06, 14.8], [-3.16, 6.37, 15.24], [-1.62, 9.69, 15.88], [4.57, 5.67, 16.04], [1.34, 1.54, 16.31], [2.23, 3.18, 16.49], [3.07, 4.86, 16.81], [-3.19, 7.99, 17.15], [5.54, 5.85, 17.65], [1.32, 3.53, 18.07], [3.06, 7.59, 7.29], [-0.1, 3.36, 7.38], [-0.69, 5.01, 7.62], [4.55, 6.68, 7.77], [-1.55, 2.57, 8.04], [6.09, 5.94, 8.51], [0.8, 3.51, 8.99], [3.85, 6.81, 9.52], [-1.55, 4.36, 9.95], [0.0, 0.26, 10.19], [-0.78, 1.93, 10.45], [0.0, 3.61, 10.68], [0.76, 5.29, 10.94], [-3.04, 2.81, 11.38], [3.07, 6.17, 11.88], [-0.75, 3.74, 12.37], [5.31, 7.05, 12.81], [-2.28, 2.95, 13.06], [1.53, 4.63, 13.31], [-0.01, 0.51, 13.56], [0.76, 2.19, 13.82], [-0.71, 5.52, 14.2], [-1.46, 3.1, 14.69], [6.06, 6.45, 15.24], [0.78, 4.0, 15.66], [0.13, 5.72, 15.91], [3.76, 7.36, 16.33], [-2.28, 3.3, 16.3], [-1.36, 4.91, 16.6], [-0.82, 2.49, 17.09], [0.98, 6.02, 17.53], [-3.05, 3.75, 17.87], [-2.1, 5.68, 31.11], [0.35, 3.76, 30.94], [2.39, 5.69, 29.56], [-0.24, 5.69, 29.14], [-3.0, 5.69, 28.73], [1.19, 3.76, 28.22], [-1.5, 3.76, 28.06], [0.67, 5.69, 26.59], [-3.84, 5.68, 26.36], [-1.67, 3.76, 25.03], [2.51, 5.68, 24.7], [-0.21, 5.69, 24.24], [-2.92, 5.68, 23.77], [1.26, 3.75, 23.51], [-3.47, 3.75, 22.1], [-1.08, 5.66, 21.91], [1.05, 3.6, 20.6], [-1.69, 3.68, 20.17], [-4.17, 7.68, 19.63], [-0.1, 5.54, 19.56], [-2.39, 5.97, 18.73], [-2.1, 1.82, 31.11], [-6.51, 5.69, 30.94], [-4.46, 7.62, 29.56], [-0.24, 1.83, 29.14], [3.85, 7.62, 28.73], [-5.66, 5.69, 28.22], [5.36, 5.69, 28.06], [0.67, 1.83, 26.59], [3.02, 7.61, 26.36], [5.19, 5.69, 25.03], [-4.35, 7.61, 24.7], [-0.21, 1.83, 24.24], [3.9, 7.6, 23.75], [-5.59, 5.69, 23.52], [3.38, 5.67, 22.01], [-1.11, 1.82, 21.9], [-5.63, 5.79, 20.59], [5.41, 5.68, 20.28], [-4.31, 3.83, 19.76], [-0.03, 1.7, 19.2], [4.05, 7.42, 19.02], [-2.1, 9.54, 31.11], [0.35, 7.62, 30.94], [2.39, 9.55, 29.56], [-0.24, 9.55, 29.14], [3.85, 3.76, 28.73], [1.19, 7.62, 28.22], [-1.5, 7.62, 28.06], [0.67, 9.55, 26.59], [3.02, 3.75, 26.36], [-1.67, 7.62, 25.03], [-4.35, 3.75, 24.7], [-0.21, 9.55, 24.24], [3.91, 3.77, 23.78], [1.25, 7.61, 23.42], [-3.41, 7.64, 22.1], [-1.06, 9.59, 21.94], [1.03, 7.71, 20.05], [-1.54, 7.67, 20.4], [2.46, 5.53, 19.55], [0.19, 10.06, 18.91], [4.33, 3.84, 18.96]], "relaxed_positions_A": [[-1.51, 7.59, 7.29], [2.18, 9.15, 7.38], [-5.26, 5.01, 7.62], [-0.02, 6.68, 7.77], [0.74, 8.36, 8.04], [1.52, 5.94, 8.51], [-3.77, 3.51, 8.99], [-0.72, 6.81, 9.52], [0.74, 10.15, 9.95], [2.29, 6.05, 10.19], [1.51, 7.73, 10.45], [2.29, 9.4, 10.68], [-3.82, 5.29, 10.94], [-0.75, 8.6, 11.38], [-1.5, 6.17, 11.88], [1.54, 9.53, 12.37], [0.76, 7.07, 12.83], [-0.01, 8.75, 13.09], [-3.09, 4.62, 13.32], [2.31, 6.31, 13.55], [3.06, 7.99, 13.81], [-5.35, 5.53, 14.29], [0.76, 8.83, 14.77], [1.64, 6.52, 15.25], [-3.89, 3.99, 15.66], [-4.68, 5.64, 16.07], [-0.9, 7.25, 15.97], [-0.04, 8.83, 16.51], [0.58, 10.59, 16.53], [1.59, 8.44, 17.33], [-4.67, 5.7, 18.02], [-0.75, 8.08, 18.11], [0.77, 1.8, 7.29], [-2.39, 9.15, 7.38], [3.88, 5.01, 7.62], [-4.59, 6.68, 7.77], [3.02, 2.57, 8.04], [-3.05, 5.94, 8.51], [-1.49, 9.3, 8.99], [-5.29, 6.81, 9.52], [3.03, 4.36, 9.95], [-2.28, 6.05, 10.19], [-3.06, 7.73, 10.45], [-2.28, 9.4, 10.68], [5.33, 5.29, 10.94], [1.53, 2.81, 11.38], [-6.07, 6.17, 11.88], [3.82, 3.74, 12.37], [-3.83, 7.06, 12.83], [2.29, 2.95, 13.09], [-0.79, 10.41, 13.36], [-2.3, 6.28, 13.57], [-1.59, 8.0, 13.76], [3.82, 5.51, 14.31], [3.05, 3.06, 14.8], [-3.15, 6.39, 15.24], [-1.6, 9.69, 15.85], [4.55, 5.65, 16.01], [1.36, 1.52, 16.36], [2.24, 3.16, 16.49], [3.06, 4.86, 16.79], [-3.17, 8.03, 17.15], [5.44, 5.83, 17.63], [1.4, 3.53, 18.09], [3.06, 7.59, 7.29], [-0.1, 3.36, 7.38], [-0.69, 5.01, 7.62], [4.55, 6.68, 7.77], [-1.55, 2.57, 8.04], [6.09, 5.94, 8.51], [0.8, 3.51, 8.99], [3.85, 6.81, 9.52], [-1.55, 4.36, 9.95], [0.0, 0.26, 10.19], [-0.78, 1.93, 10.45], [0.0, 3.61, 10.68], [0.76, 5.29, 10.94], [-3.04, 2.81, 11.38], [3.07, 6.17, 11.88], [-0.75, 3.74, 12.37], [5.31, 7.06, 12.82], [-2.28, 2.96, 13.06], [1.53, 4.63, 13.3], [-0.01, 0.51, 13.56], [0.76, 2.18, 13.83], [-0.72, 5.52, 14.2], [-1.45, 3.09, 14.7], [6.05, 6.46, 15.23], [0.8, 3.99, 15.67], [0.12, 5.71, 15.91], [3.77, 7.35, 16.34], [-2.27, 3.28, 16.32], [-1.39, 4.9, 16.54], [-0.81, 2.5, 17.08], [0.9, 5.98, 17.55], [-3.01, 3.75, 17.89], [-2.1, 5.68, 31.2], [0.34, 3.75, 31.02], [2.39, 5.68, 29.65], [-0.25, 5.68, 29.22], [-3.01, 5.68, 28.82], [1.18, 3.75, 28.3], [-1.51, 3.75, 28.15], [0.66, 5.68, 26.67], [-3.84, 5.68, 26.45], [-1.68, 3.76, 25.11], [2.5, 5.67, 24.79], [-0.22, 5.68, 24.33], [-2.91, 5.68, 23.86], [1.26, 3.74, 23.52], [-3.47, 3.74, 22.17], [-1.06, 5.68, 21.97], [0.97, 3.46, 20.56], [-1.7, 3.72, 20.26], [-4.14, 7.62, 19.66], [-0.07, 5.53, 19.65], [-2.3, 5.99, 18.7], [-2.1, 1.82, 31.2], [-6.52, 5.68, 31.02], [-4.47, 7.61, 29.65], [-0.25, 1.82, 29.22], [3.85, 7.61, 28.82], [-5.67, 5.68, 28.3], [5.35, 5.68, 28.15], [0.66, 1.82, 26.67], [3.01, 7.61, 26.45], [5.18, 5.69, 25.11], [-4.35, 7.6, 24.79], [-0.22, 1.82, 24.33], [3.88, 7.59, 23.85], [-5.59, 5.69, 23.59], [3.35, 5.65, 22.03], [-1.15, 1.82, 22.0], [-5.59, 5.77, 20.69], [5.45, 5.71, 20.33], [-4.28, 3.83, 19.81], [0.3, 1.32, 18.81], [4.12, 7.44, 19.08], [-2.1, 9.54, 31.2], [0.34, 7.61, 31.02], [2.39, 9.54, 29.65], [-0.25, 9.54, 29.22], [3.85, 3.75, 28.82], [1.18, 7.61, 28.3], [-1.51, 7.61, 28.15], [0.66, 9.54, 26.67], [3.01, 3.75, 26.45], [-1.68, 7.62, 25.11], [-4.35, 3.74, 24.79], [-0.22, 9.54, 24.33], [3.91, 3.77, 23.87], [1.26, 7.61, 23.5], [-3.4, 7.63, 22.15], [-1.05, 9.57, 22.0], [1.03, 7.73, 19.94], [-1.52, 7.67, 20.42], [2.44, 5.52, 19.57], [0.19, 10.18, 18.91], [4.3, 3.85, 19.01]], "largest_force_eV_per_A": 0.052}, "run_times": ["structure search with the learned potential PET-MAD and D3 (159 atoms): 643 s on 16 vCPUs (AMD EPYC).", "r²SCAN+rVV10 relaxation of a slab in our DFT code, 7 runs (63 to 159 atoms): 83 to 699 s each on 16 vCPUs (AMD EPYC, Intel Xeon).", "r²SCAN+rVV10 single point of a slab in our DFT code, 7 runs (63 to 159 atoms): 77 to 950 s each on 16 vCPUs (AMD EPYC, Intel Xeon)."]}